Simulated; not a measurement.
{"formula": "Sc2ZnSn", "space_group": "P4/mmm", "property": "Bader charges", "method": {"name": "r²SCAN, with Bader's analysis of the density", "program": "our DFT code", "known_error": "In our tests on over 100 crystals, our DFT code's and VASP's mean charges of an element differed by 0.01 e in the median, and by about 0.3 e at most, in perchlorates, where our DFT code's match a calculation with all the electrons."}, "notes": ["A Bader charge is not an oxidation state: in a salt it's usually smaller, and in an alloy it also counts how the atoms share the space.", "Our own script averages the atoms' charges, and gives any maximum of the density on a bond between two like atoms of a non-metal or metalloid to those atoms.", "Electrons between the atoms, as in an electride, count as an atom's unless the density has a maximum there.", "The values leave out spin–orbit coupling.", "The remaining notes are on the crystal's structure and ground state.", "r²SCAN can give a metal moments that are too large, or that the real one lacks, and can choose the wrong order."], "caution": "The crystal's structure or ground state is in some doubt; see the notes after the results.", "values": {"mean_charges_e": {"Sc": 1.28, "Zn": -0.99, "Sn": -1.57}, "mean_basin_volumes_Å3": {"Sc": 13.2, "Zn": 23.2, "Sn": 32.0}}, "structure": {"cell": {"a": 4.434, "c": 4.152}, "sites": [["Sc", "2e", 0, 0.5, 0.5], ["Zn", "1a", 0, 0, 0], ["Sn", "1c", 0.5, 0.5, 0]], "relaxed_in": "r²SCAN", "starting_structure": "a calculated one from the Alexandria database"}, "ground_state": {"method": "r²SCAN", "program": "our DFT code", "energy_above_hull_meV_per_atom": 99, "magnetic_order": "antiferromagnetic", "kind_of_order_is_decided_in_this_method": false}, "notes_on_the_results": {"notes": ["The remaining notes are on the crystal's structure and ground state.", "The magnetic order is undecided, since the lowest states are too close to rank with confidence."]}, "run_times": {"this_property": ["Our DFT code, r²SCAN single point with Bader charges (8 atoms, 1,280 k-points, spin-polarised): 35 s on 16 vCPUs (Intel Xeon)."]}}